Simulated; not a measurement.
{"formula": "Mn15SnO24", "space_group": "R-3", "property": "Mössbauer parameters", "of": {"nucleus": "119Sn"}, "method": {"name": "r²SCAN", "program": "dft", "known_error": "In our tests its isomer shifts missed 27 measured ones by 0.12 mm/s on average, and its splittings were typically a quarter off, and too large for tin(II)."}, "notes": ["The parameters are for atoms at rest. Velocities are for the γ ray of 23.87 keV. They are calculated without the U, on the structure and in the magnetic order that r²SCAN+U gave. The splitting has the sign of eQVzz, for the excited level's tabulated quadrupole moment Q of −132 mb (Stone, IAEA, INDC(NDS)-0833, 2021).", "The hyperfine field rests on the calculated magnetic order, leaves out its orbital and dipolar parts, and isn't given as a value. At Sb in Pd₂MnSb it was 15% too large (Phys. Rev. C 13, OSTI 7362589).", "The isomer shift is against CaSnO₃ or SnO₂, from the density at the nucleus by a straight line that is fitted to the measured shifts of 27 sites. How well it ranks similar crystals hasn't been tested.", "Spin–orbit coupling is left out, which can move the gradients at and beside Sn. In our tests it moved some heavy elements' by next to nothing, and Bi's in Bi₂Se₃ by over half.", "The gradients are those of the magnetic state, whose order, uneven filling of the orbitals or slight distortion can give a site a gradient or an asymmetry that the structure's symmetry forbids.", "The remaining notes are on the crystal's structure and ground state.", "r²SCAN+U can choose the wrong magnetic order, or give one to a crystal that really has none."], "caution": "The crystal's structure or ground state is in some doubt; see the notes after the results.", "values": {"sites": {"Sn": {"isomer_shift_mm_per_s": 0.2, "quadrupole_splitting_mm_per_s": -0.24, "Vzz_1e21_V_per_m2": 2.93, "asymmetry": 0, "Vzz_axis": "along c", "contact_hyperfine_field_T": null}}}, "structure": {"cell": {"a": 13.439, "c": 8.306}, "sites": [["Mn", "9d", 0.5, 0, 0.5], ["Mn", "18f", 0.0117, 0.2418, 0.5246], ["Mn", "18f", 0.0716, 0.8929, 0.1396], ["Sn", "3b", 0, 0, 0.5], ["O", "18f", 0.0047, 0.2732, 0.7942], ["O", "18f", 0.025, 0.5343, 0.2521], ["O", "18f", 0.0531, 0.8824, 0.9023], ["O", "18f", 0.066, 0.9162, 0.3697]], "relaxed_in": "r²SCAN+U (U = 1.7 eV on Mn)", "starting_structure": "a guess, made by putting other elements into another crystal's structure, and relaxing or resizing it with learned potentials"}, "ground_state": {"method": "r²SCAN+U", "program": "dft", "energy_above_hull_meV_per_atom": 10, "magnetic_order": "ferromagnetic", "kind_of_order_is_decided_in_this_method": false}, "notes_on_the_results": {"notes": ["At Sn the calculation gives a contact hyperfine field of +63.9 T, counted as positive along the crystal's net spin moment.", "By Löwdin's projections, Sn's valence shell holds 0.84 s and 1.53 p electrons, of which the p orbital along the axis of Vzz holds 0.50 electrons, and the two across it 0.52 each on average. These counts move charge from anions to cations, so they compare only between sites with like neighbours, and to about 0.03 electron. In our tests an imbalance of under 0.2 electron followed the gradient poorly. In a few test crystals an s electron was worth about +3.6 mm/s of shift, and a p electron −0.4.", "The remaining notes are on the crystal's structure and ground state.", "The electrons with a U may settle in several states, and this is the lowest that a search found in this cell.", "The crystal comes out as a metal with its U, which suits insulators: a U favours moments, and an order of charges or orbitals that would open a gap can be missed."]}, "run_times": {"this_property": ["r²SCAN single point, 3 runs (40 atoms, spin-polarised): from 26 s (3×3×3 k-mesh) to 2.4 min (6×6×6 k-mesh) on 16 vCPUs (AMD EPYC), summing to 4.2 min.", "r²SCAN single point with electric field gradients, 2 runs (40 atoms, spin-polarised): 66 s (5×5×5 k-mesh) and 2.3 min (256 k-points) on 16 vCPUs (AMD EPYC).", "Together these used 2.0 vCPU-hours."]}}